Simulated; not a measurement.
{"series": "Capture at the levels of C_Al–Ga_Al in α-Al₂O₃", "what_changes": "the charge", "about": "These values are gathered from the members' own records, and the series may have further members that aren't given here. A pair of members is compared in the methods that have both. The methods disagree on it if two put it in opposite orders, each by more than any stated margin, and it's otherwise too close to tell if one is within that margin. Signs are counted likewise. A percentage is null where the mean size is within the margin. Agreement between methods doesn't show that they're right.", "quantities": [{"quantity": "the level above the valence band, in eV", "methods_and_checks": ["DFT, in supercells of 120 to 224 sites, with the screened hybrid HSE06, r²SCAN with 1/ε∞ of exact exchange (DD-r²SCAN), the middle-range hybrid HISS and plain r²SCAN. Each has its own band edges and its own curves, along the line between the two charges' minima. A small v is a vacancy. HSE06's levels passed their lab check, missing 55 measured ones, mostly in Si, Ge and GaN, by 0.13 eV on average (10% of the gap), while HISS's and r²SCAN's failed it. HSE06's differences within a host missed by 0.14 eV, nearly their own mean size, its only three in oxides were about 0.4 eV too shallow, and no gate oxide or silicon nitride was checked."], "members": [{"member": "(+3/+2)", "note": "Its own record has further notes. It's outside the gap in r²SCAN.", "HSE06": 0.25, "DD-r²SCAN": 1.24, "HISS": 0.68, "r²SCAN": -0.35}, {"member": "(+2/+1)", "note": "Its own record has further notes.", "DD-r²SCAN": 1.73, "HISS": 1.18, "r²SCAN": 0.05}, {"member": "(+1/0)", "note": "0 is never the stable charge. Its own record has further notes. In C_Al–Ga_Al(0), C has left its site.", "HSE06": 4.78, "DD-r²SCAN": 5.75, "HISS": 5.4, "r²SCAN": 3.86}, {"member": "(-2/-3)", "note": "-2 is never the stable charge. -3 is never the stable charge. Its own record has further notes.", "HSE06": 5.81, "DD-r²SCAN": 6.88, "HISS": 6.37, "r²SCAN": 5.1}]}, {"quantity": "the mean of the two charges' relaxation energies, in eV", "methods_and_checks": ["DFT, in supercells of 120 to 224 sites, with the screened hybrid HSE06, r²SCAN with 1/ε∞ of exact exchange (DD-r²SCAN), the middle-range hybrid HISS and plain r²SCAN. Each has its own band edges and its own curves, along the line between the two charges' minima. A small v is a vacancy. These missed their lab check: 20 in HSE06, mostly in GaN, were too large by 0.17 eV on average (53% of their mean), as an offset and not a factor, though changes within a host were good to 28%."], "members": [{"member": "(+3/+2)", "note": "Its own record has further notes. r²SCAN's rests on an extended curve.", "HSE06": 1.22, "DD-r²SCAN": 1.59, "HISS": 1.58, "r²SCAN": 0.75}, {"member": "(+2/+1)", "note": "Its own record has further notes. HISS's and r²SCAN's rest on an extended curve.", "HSE06": 1.33, "DD-r²SCAN": 1.63, "HISS": 1.64}, {"member": "(+1/0)", "note": "0 is never the stable charge. Its own record has further notes. In C_Al–Ga_Al(0), C has left its site.", "HSE06": 2.04, "DD-r²SCAN": 2.19, "HISS": 2.15, "r²SCAN": 1.98}, {"member": "(-2/-3)", "note": "-2 is never the stable charge. -3 is never the stable charge. Its own record has further notes.", "HSE06": 1.45, "DD-r²SCAN": 1.58, "HISS": 1.6, "r²SCAN": 1.36}]}, {"quantity": "the classical barrier to capturing an electron, in eV, where the level is in the gap and the curves give one under 2.5", "methods_and_checks": ["DFT, in supercells of 120 to 224 sites, with the screened hybrid HSE06, r²SCAN with 1/ε∞ of exact exchange (DD-r²SCAN), the middle-range hybrid HISS and plain r²SCAN. Each has its own band edges and its own curves, along the line between the two charges' minima. A small v is a vacancy. These missed their lab check: half of 16 in HSE06 were 0.12 to 2.3 eV where the measured activation energy is under 0.09, so a high one doesn't show that the real capture is slow."], "members": [{"member": "(+3/+2)", "note": "Its own record has further notes. HSE06's is over 2.5."}, {"member": "(+2/+1)", "note": "Its own record has further notes. HSE06's is over 2.5."}, {"member": "(+1/0)", "note": "0 is never the stable charge. Its own record has further notes. In C_Al–Ga_Al(0), C has left its site."}, {"member": "(-2/-3)", "note": "-2 is never the stable charge. -3 is never the stable charge. Its own record has further notes."}]}, {"quantity": "the classical barrier to capturing a hole, in eV, where the level is in the gap and the curves give one under 2.5", "methods_and_checks": ["DFT, in supercells of 120 to 224 sites, with the screened hybrid HSE06, r²SCAN with 1/ε∞ of exact exchange (DD-r²SCAN), the middle-range hybrid HISS and plain r²SCAN. Each has its own band edges and its own curves, along the line between the two charges' minima. A small v is a vacancy. These missed their lab check: half of 16 in HSE06 were 0.12 to 2.3 eV where the measured activation energy is under 0.09, so a high one doesn't show that the real capture is slow."], "members": [{"member": "(+3/+2)", "note": "Its own record has further notes.", "DD-r²SCAN": 0.02}, {"member": "(+2/+1)", "note": "Its own record has further notes. HSE06's, DD-r²SCAN's, HISS's and r²SCAN's rest on an extended curve.", "HSE06": 0.08, "DD-r²SCAN": 0.01, "HISS": 0.03}, {"member": "(+1/0)", "note": "0 is never the stable charge. Its own record has further notes. In C_Al–Ga_Al(0), C has left its site."}, {"member": "(-2/-3)", "note": "-2 is never the stable charge. -3 is never the stable charge. Its own record has further notes. HSE06's is over 2.5."}]}]}